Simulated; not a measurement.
{"formula": "Co3Ni3Cu", "space_group": "P6_3/m", "property": "Bader charges", "method": {"name": "r²SCAN, with Bader's analysis of the density", "program": "our DFT code", "known_error": "In our tests on over 100 crystals, our DFT code's and VASP's mean charges of an element differed by 0.01 e in the median, and by about 0.3 e at most, in perchlorates, where our DFT code's match a calculation with all the electrons."}, "notes": ["A Bader charge is not an oxidation state: in a salt it's usually smaller, and in an alloy it also counts how the atoms share the space.", "Our own script averages the atoms' charges, and gives any maximum of the density on a bond between two like atoms of a non-metal or metalloid to those atoms.", "Electrons between the atoms, as in an electride, count as an atom's unless the density has a maximum there.", "The remaining notes are on the crystal's structure and ground state.", "r²SCAN puts the magnetic metals Cr, Fe and Co too low in energy beside many of their compounds, so one that has been made can seem unstable, most of all where that element is among its competing phases.", "r²SCAN can give a metal moments that are too large, or that the real one lacks, and can choose the wrong order."], "structure": {"cell": {"a": 6.566, "c": 4.031}, "sites": [["Co", "6h", 0.4792, 0.0966, 0.25], ["Ni", "6h", 0.0488, 0.8129, 0.25], ["Cu", "2c", "1/3", "2/3", 0.25]], "relaxed_in": "r²SCAN", "starting_structure": "a calculated one from the Alexandria database"}, "values": {"mean_charges_e": {"Co": 0.14, "Ni": -0.1, "Cu": -0.11}, "mean_basin_volumes_Å3": {"Co": 10.6, "Ni": 10.9, "Cu": 10.7}}, "ground_state": {"method": "r²SCAN", "program": "our DFT code", "energy_above_hull_meV_per_atom": 84, "magnetic_order": "ferromagnetic"}, "run_times": {"this_property": ["Our DFT code, r²SCAN single point with Bader charges (14 atoms, 768 k-points, spin-polarised): 2.4 min on 16 vCPUs (Intel Xeon)."]}}